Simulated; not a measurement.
{"formula": "Ba6SbAs2P", "space_group": "P2_1/c", "property": "electric field gradients and quadrupole couplings", "method": {"name": "r²SCAN+rVV10", "program": "dft", "known_error": "In our tests on 74 crystals, 83 quadrupole couplings of various elements lay typically 10% from the measured ones, and within 25% four times in five, though small ones can be far off."}, "notes": ["The gradients are for atoms at rest. Vzz is the tensor's principal value of largest size. A coupling is the size of eQVzz/h, for the isotope's tabulated quadrupole moment Q (Stone, IAEA, INDC(NDS)-0833, 2021). A site's number counts its element's sites in the structure's order.", "Spin–orbit coupling is left out, which can move the gradients at and beside Sb. In our tests it moved some heavy elements' by next to nothing, and Bi's in Bi₂Se₃ by over half.", "The remaining notes are on the crystal's structure and ground state.", "Without spin–orbit coupling, a narrow gap in r²SCAN+rVV10 of a compound of Sb, Te, Hg or Tl can be too wide as well as too narrow."], "caution": "Some of these results are doubtful; see the notes after them.", "structure": {"cell": {"a": 8.301, "b": 8.781, "c": 13.963, "beta": 123.76}, "sites": [["Ba", "4e", 0.1312, 0.1635, 0.4525], ["Ba", "4e", 0.2125, 0.7028, 0.3936], ["Ba", "4e", 0.4184, 0.1034, 0.2604], ["Sb", "2a", 0, 0, 0], ["As", "4e", 0.2086, 0.0659, 0.7257], ["P", "2d", 0.5, 0, 0.5]], "relaxed_in": "r²SCAN+rVV10", "starting_structure": "a calculated one from the Alexandria database"}, "values": {"sites": {"Ba1": {"Vzz_1e21_V_per_m2": -15.5, "asymmetry": 0.53, "isotope": "137Ba", "quadrupole_coupling_size_MHz": 88.5, "highest_NQR_line_MHz": 46.2}, "Ba2": {"Vzz_1e21_V_per_m2": 12.8, "asymmetry": 0.89, "isotope": "137Ba", "quadrupole_coupling_size_MHz": 73.2, "highest_NQR_line_MHz": 41.2}, "Ba3": {"Vzz_1e21_V_per_m2": 13.4, "asymmetry": 0.61, "isotope": "137Ba", "quadrupole_coupling_size_MHz": 76.7, "highest_NQR_line_MHz": 40.6}, "Sb": {"Vzz_1e21_V_per_m2": 13.0, "asymmetry": 0.6, "isotope": "121Sb", "quadrupole_coupling_size_MHz": 171, "highest_NQR_line_MHz": 48.4}, "As": {"Vzz_1e21_V_per_m2": -5.11, "asymmetry": 0.7, "Vzz_axis": "towards a neighbouring Ba", "isotope": "75As", "quadrupole_coupling_size_MHz": 38.4, "highest_NQR_line_MHz": 20.7}, "P": {"Vzz_1e21_V_per_m2": 2.29, "asymmetry": 0.89}}}, "ground_state": {"method": "r²SCAN+rVV10", "program": "dft", "energy_above_hull_meV_per_atom": 97, "magnetic_order": "none"}, "notes_on_the_results": {"notes": ["By Löwdin's projections, As's p orbital along the axis of Vzz holds 1.36 electrons, and the two across it 1.35 each on average. These counts move charge from anions to cations, so they compare only between sites with like neighbours, and to about 0.03 electron. In our tests an imbalance of under 0.2 electron followed the gradient poorly.", "Where the asymmetry is near 1, Vzz's sign and axis say little."]}, "run_times": {"this_property": ["r²SCAN+rVV10 single point with electric field gradients (20 atoms, 54 k-points): 23 s on 16 vCPUs (AMD EPYC).", "r²SCAN+rVV10 single point (20 atoms, 54 k-points): 32 s on 16 vCPUs (AMD EPYC).", "Together these used 15 vCPU-minutes."]}}